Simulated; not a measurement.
{"formula": "Hf3VZn8", "space_group": "R3m", "property": "orbital make-up of the electronic states", "method": {"name": "r²SCAN, with Löwdin's projections of the states", "program": "our DFT code", "known_error": "In our tests on 61 crystals, our DFT code and VASP agreed within 0.05 eV on a centre and 1 point on a share nine times in ten, but another choice of orbitals often changes a share by 10 to 60% of itself, and typically moves a centre by 0.1 eV, or by 0.3 for an early metal's d and 0.7 for a metal's p."}, "notes": ["Our DFT code projects the states on free atoms' orbitals, made orthogonal by Löwdin's method, and our own script averages over energy, so counts and shares are approximate.", "A shell's centre is the mean energy of the middle 80% of its filled states, over all its element's atoms, and its marks are the means around their 10% and 90% points. Its count includes its share of the bonds, so a formally empty shell has one too.", "In our tests against measurement (in arXiv:1505.05245 and arXiv:2007.11150), r²SCAN put the d states of Zn and Cd 1.6 to 3.2 eV too high.", "Energies are from the Fermi level, and states are counted down to −17 eV. A shell may have gaps between its marks, so its centre is a mean and needn't be a level. Weight in a distant band can pull a mark far out, and the centre too.", "Densities of states are of both spins, and are converged to about 5%, except beside narrow peaks and in dips. Those at the Fermi level are averaged over about 0.1 eV, so beside a steep edge they take in its tail.", "The rest of the states lies in shells that aren't named, such as most elements' outer s, or in no orbital, as between the atoms. Most metals' empty p shells aren't projected on, so their neighbours' counts and shares take in part of that weight.", "These states are calculated without spin–orbit coupling, which would split Hf 5d.", "The remaining notes are on the crystal's structure and ground state.", "r²SCAN can give a metal moments that are too large, or that the real one lacks, and can choose the wrong order."], "values": {"filled_shells": {"Hf 5d": {"electrons_per_atom": 3.7, "centre_eV": -1.97, "lower_mark_eV": -6.2, "upper_mark_eV": -0.4}, "V 3d": {"electrons_per_atom": 4.0, "centre_eV": -1.55, "lower_mark_eV": -3.4, "upper_mark_eV": -0.6}, "Zn 3d": {"electrons_per_atom": 9.9, "centre_eV": -7.6, "lower_mark_eV": -8.2, "upper_mark_eV": -7.0}}, "states_at_the_fermi_level_per_eV_per_atom": 0.32, "mean_states_per_eV_per_atom_in_ranges_from_the_fermi_level": {"−1.5 to 0 eV": 0.58, "−0.3 to 0 eV": 0.45, "0 to 0.3 eV": 0.44, "0 to 1.5 eV": 0.47}, "shares_at_the_fermi_level_percent": {"Hf 5d": 54, "V 3d": 12, "Zn 3d": 2, "the rest": 32}, "states_at_the_fermi_level_per_eV_per_atom_of_its_element": {"Hf 5d": 0.7, "V 3d": 0.46, "Zn 3d": 0.011}}, "structure": {"cell": {"a": 5.084, "c": 25.059}, "sites": [["Hf", "3a", 0, 0, 0], ["Hf", "3a", 0, 0, 0.127], ["Hf", "3a", 0, 0, 0.5054], ["V", "3a", 0, 0, 0.6282], ["Zn", "3a", 0, 0, 0.3149], ["Zn", "3a", 0, 0, 0.815], ["Zn", "9b", 0.1669, 0.8331, 0.3978], ["Zn", "9b", 0.1669, 0.8331, 0.8985]], "relaxed_in": "r²SCAN", "starting_structure": "a calculated one, made by putting other elements into a structure from the Materials Project or the Crystallography Open Database and relaxing it with the learned potential PET-OMat"}, "ground_state": {"method": "r²SCAN", "program": "our DFT code", "energy_above_hull_meV_per_atom": 3, "magnetic_order": "ferromagnetic"}, "notes_on_the_results": {"notes": ["Within 1.5 eV of the Fermi level the density of states, per eV and atom and averaged over about 0.1 eV, is highest (0.78) at the lower end of that range. Within 1.5 eV of the Fermi level it is lowest (0.31) at +1.05 eV."]}, "run_times": {"this_property": ["Our DFT code, r²SCAN single point with density of states (12 atoms, 8×8×8 k-mesh, 15×15×15 k-mesh for the density of states, spin-polarised): 3.0 min on 16 vCPUs (AMD EPYC)."]}}